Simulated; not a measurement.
{"formula": "Mg2Si", "space_group": "Fm-3m", "property": "the electronic and static permittivities, Born charges and optical vibrations at Γ", "method": {"name": "the dielectric response, starting from the crystal as relaxed in PBE0", "program": "our DFT code", "run_in": "PBE0", "by_quantity": ["birefringence: PBE0, of the electrons alone, at long wavelengths; in size", "refractive index: PBE0, of the electrons alone, at long wavelengths"], "in_general": "Perturbation theory gives the electronic permittivity and, except in most magnets, the Born charges. Where it can't take the ground state's functional, another stands in. Harmonic vibrations give the ions' part. Against measurements, r²SCAN's electronic permittivity was typically 5% off (HSE06's 2%), at worst 31% high or 66% low, and the top frequency 3%. Across 120 crystals, r²SCAN's static permittivity was typically 4% off below 20, and 21% above. Our DFT code gives the electrons' response and force constants. A repeat uses VASP. Our own scripts take slopes where runs give only forces or Berry phases, impose symmetry and sum rules, find the modes, and apply Gonze and Lee's formulas.", "caveats": ["Our DFT code calculated the response to a field and the vibrations at Γ by perturbation theory in PBE0, for the relaxed crystal. The field's k-mesh was a little too coarse. So the response is corrected by two thirds of the change that r²SCAN shows from that mesh to a converged one, since HSE06's electronic permittivity changed by about that share in our tests."]}, "structure": {"cell": {"a": 6.331}, "sites": [["Mg", "8c", 0.25, 0.25, 0.25], ["Si", "4a", 0, 0, 0]], "relaxed_in": "PBE0", "starting_structure": "a measured one from the Crystallography Open Database"}, "values": {"electronic_permittivity": 12.36, "static_permittivity": 19.7, "refractive_index": 3.516, "birefringence": 0, "lowest_optical_vibration_at_Γ_in_cm⁻¹": 265, "highest_vibration_at_Γ_without_the_longitudinal_shift_in_cm⁻¹": 283, "highest_vibration_at_Γ_with_the_longitudinal_shift_in_cm⁻¹": 358}, "notes_on_the_results": {"notes": ["Our DFT code calculated the response to a field and the vibrations at Γ by perturbation theory in PBE0, for the relaxed crystal. The field's k-mesh was a little too coarse. So the response is corrected by two thirds of the change that r²SCAN shows from that mesh to a converged one, since HSE06's electronic permittivity changed by about that share in our tests. Uncorrected, its mean is 11.97.", "Electronic permittivity ε∞, with the ions held: 12.36. Well below the gap and above the vibrations, the mean gives a refractive index of 3.516.", "Born charges in e, as means over directions: Mg +1.84, Si −3.69.", "Static permittivity, with the ions free and the cell held: 19.7. The ions' part comes from the vibration at 283 cm⁻¹, whose kinetic energy is 63% Si and 37% Mg.", "Optical vibrations at Γ, without the longitudinal shift, in cm⁻¹: 265 (×3), 283* (×3). Those marked * are infrared-active. The lowest one's kinetic energy is 100% Mg, and the highest one's 63% Si and 37% Mg. With the field that a long polar wave brings, the highest frequency in any direction is 358 cm⁻¹."]}, "run_times": {"this_calculation": ["Our DFT code, PBE0 DFPT Γ-point phonons with their ground state (3 atoms, 6×6×6 k-mesh): 28 s on 16 vCPUs (Intel Xeon).", "Our DFT code, PBE0 single point (3 atoms, 4×4×4 k-mesh): 2 s on 16 vCPUs (Intel Xeon).", "Our DFT code, PBE0 DFPT permittivity and Born charges with their ground state, 2 runs (3 atoms): 5 s (4×4×4 k-mesh) and 21 s (7×7×7 k-mesh) on 16 vCPUs (Intel Xeon).", "Our DFT code, r²SCAN DFPT permittivity and Born charges with their ground state, 2 runs (3 atoms): 8 s (7×7×7 k-mesh) and 22 s (6×6×6 k-mesh, 8×8×8 k-mesh for the field's response in a reduced basis) on 4 vCPUs (Intel Xeon).", "Together these used 17 vCPU-minutes."]}}